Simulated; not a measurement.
{"formula": "RaIr2As2", "space_group": "I4/mmm", "property": "band gap", "method": {"name": "HSE06, without phonons or spin–orbit coupling", "program": "dft", "known_error": "In our tests HSE06 closed several narrow gaps, of up to 0.3 eV, and an optical one of 0.75 eV. A zero can also be false where the real crystal has a lower symmetry."}, "notes": ["The remaining notes are on the crystal's structure and ground state.", "Nearly all the compounds of Ra from which the hull is built are copies of like elements' compounds, so a missing competing phase is likelier than usual."], "values": {"band_gap_eV": 0.0, "band_gap_with_spin_orbit_eV": null}, "structure": {"cell": {"a": 4.081, "c": 13.379}, "sites": [["Ra", "2a", 0, 0, 0], ["Ir", "4d", 0, 0.5, 0.25], ["As", "4e", 0, 0, 0.3528]], "relaxed_in": "r²SCAN", "starting_structure": "a guess, made by putting other elements into another crystal's structure, with its cell estimated from like compounds, by learned potentials and a fit to DFT's volumes"}, "ground_state": {"method": "r²SCAN", "program": "dft", "energy_above_hull_meV_per_atom": 0, "band_gap_eV": 0.0, "band_gap_with_spin_orbit_eV": 0.0, "magnetic_order": "none"}, "notes_on_the_results": {"notes": ["HSE06 with spin–orbit coupling wasn't run, since so plain a metal would have no gap with it either."]}, "run_times": {"this_property": ["HSE06 single point with band energies (5 atoms, 147 k-points, bands at 7 k-points): 33 s on 16 vCPUs (Intel Xeon)."]}}